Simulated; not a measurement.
{"formula": "Ca3Ta3NbN8", "space_group": "R-3m", "property": "Bader charges", "method": {"name": "r²SCAN, with Bader's analysis of the density", "program": "our DFT code", "known_error": "In our tests on over 100 crystals, our DFT code's and VASP's mean charges of an element differed by 0.01 e in the median, and by about 0.3 e at most, in perchlorates, where our DFT code's match a calculation with all the electrons."}, "notes": ["Sites are numbered by element in the order of the structure's list, and are given only where an element's atoms differ by 0.05 e or more.", "A Bader charge is not an oxidation state: in a salt it's usually smaller, and in an alloy it also counts how the atoms share the space.", "Our own script averages the atoms' charges, and gives any maximum of the density on a bond between two like atoms of a non-metal or metalloid to those atoms.", "Electrons between the atoms, as in an electride, count as an atom's unless the density has a maximum there.", "The values leave out spin–orbit coupling."], "values": {"mean_charges_e": {"Ca": 1.42, "Ta": 2.45, "Nb": 2.31, "N": -1.74}, "charges_of_unlike_sites_e": {"N1": -1.82, "N2": -1.71}, "mean_basin_volumes_Å3": {"Ca": 11.6, "Ta": 10.4, "Nb": 9.9, "N": 14.2}}, "structure": {"cell": {"a": 6.248, "c": 16.822}, "sites": [["Ca", "9d", 0.5, 0, 0.5], ["Ta", "9e", 0.5, 0, 0], ["Nb", "3a", 0, 0, 0], ["N", "6c", 0, 0, 0.2618], ["N", "18h", 0.1673, 0.8327, 0.5998]], "relaxed_in": "r²SCAN", "starting_structure": "a calculated one from the Alexandria database"}, "ground_state": {"method": "r²SCAN", "program": "our DFT code", "energy_above_hull_meV_per_atom": 53, "magnetic_order": "none"}, "run_times": {"this_property": ["Our DFT code, r²SCAN single point with Bader charges (15 atoms, 448 k-points): 32 s on 4 vCPUs (AMD EPYC)."]}}